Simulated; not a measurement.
{"formula": "Hg2SnCl6", "space_group": "C2/c", "property": "Mössbauer parameters", "of": {"nucleus": "119Sn"}, "method": {"name": "r²SCAN+rVV10", "program": "dft", "known_error": "In our tests its isomer shifts missed 27 measured ones by 0.12 mm/s on average, and its splittings were typically a quarter off, and too large for tin(II)."}, "notes": ["The parameters are for atoms at rest. Velocities are for the γ ray of 23.87 keV. The splitting has the sign of eQVzz, for the excited level's tabulated quadrupole moment Q of −132 mb (Stone, IAEA, INDC(NDS)-0833, 2021).", "The isomer shift is against CaSnO₃ or SnO₂, from the density at the nucleus by a straight line that is fitted to the measured shifts of 27 sites. How well it ranks similar crystals hasn't been tested.", "Spin–orbit coupling is left out, which can move the gradients at and beside Hg and Sn. In our tests it moved some heavy elements' by next to nothing, and Bi's in Bi₂Se₃ by over half.", "The remaining notes are on the crystal's structure and ground state.", "The gap of a halide in r²SCAN+rVV10 is typically 25 to 35% too narrow, by our tests."], "values": {"sites": {"Sn": {"isomer_shift_mm_per_s": 3.93, "quadrupole_splitting_mm_per_s": 0.81, "Vzz_1e21_V_per_m2": -9.78, "asymmetry": 0.14, "Vzz_axis": "along b"}}}, "structure": {"cell": {"a": 14.41, "b": 13.166, "c": 6.464, "beta": 121.51}, "sites": [["Hg", "8f", 0.1392, 0.0883, 0.1471], ["Sn", "4e", 0, 0.4038, 0.25], ["Cl", "8f", 0.1252, 0.4547, 0.7424], ["Cl", "8f", 0.1138, 0.0873, 0.6252], ["Cl", "8f", 0.1622, 0.2606, 0.1597]], "relaxed_in": "r²SCAN+rVV10", "starting_structure": "a calculated one from the Alexandria database"}, "ground_state": {"method": "r²SCAN+rVV10", "program": "dft", "energy_above_hull_meV_per_atom": 58, "magnetic_order": "none"}, "notes_on_the_results": {"notes": ["By Löwdin's projections, Sn's valence shell holds 1.91 s and 1.37 p electrons, of which the p orbital along the axis of Vzz holds 0.53 electrons, and the two across it 0.42 each on average. These counts move charge from anions to cations, so they compare only between sites with like neighbours, and to about 0.03 electron. In our tests an imbalance of under 0.2 electron followed the gradient poorly. In a few test crystals an s electron was worth about +3.6 mm/s of shift, and a p electron −0.4."]}, "run_times": {"this_property": ["r²SCAN+rVV10 single point with electric field gradients (18 atoms, 81 k-points): 14 s on 16 vCPUs (Intel Xeon).", "r²SCAN+rVV10 single point (18 atoms, 81 k-points): 22 s on 16 vCPUs (Intel Xeon).", "Together these used 9.6 vCPU-minutes."]}}